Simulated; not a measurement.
{"formula": "Mg30NiTiO32", "space_group": "P4/mmm", "property": "refractive index and optical absorption", "method": {"name": "r²SCAN+U by independent particles, moved to HSE06's gap, without excitons, local fields, phonons or spin–orbit coupling", "program": "dft", "known_error": "We have no test on magnets, and in our tests on 54 other crystals with direct gaps over 1.2 eV, it missed the refractive index measured below the gap by 3% on average."}, "notes": ["HSE06 can hold up moments and open a false gap in a compound that is really a metal, as many with one d electron or a mixed valence are.", "The onsets share the error of HSE06's gap. In our tests on 44 magnetic insulators of 3d metals, HSE06 missed the measured gap, mostly an edge of absorption, by 0.7 eV on average, and was usually too wide.", "The remaining notes are on the crystal's structure and ground state.", "In our tests on oxides, the gap in r²SCAN with a U missed measured ones by 0.5 eV on average, and was about as often too wide as too narrow.", "r²SCAN+U can choose the wrong magnetic order, or give one to a crystal that really has none."], "caution": "Some of these results are doubtful; see the notes after them.", "values": {"refractive_index_at_long_wavelengths": 1.72, "electronic_permittivity": 2.97, "refractive_index_at_589_nm": 1.74, "refractive_index_at_589_nm_by_polarisation": {"across c": 1.72, "along c": 1.79}, "birefringence_at_long_wavelengths": 0.055, "birefringence_at_589_nm": 0.071, "abbe_number": null, "onset_of_direct_absorption_at_1_per_μm_eV": 3.56, "onset_above_band_gap_eV": 1.35, "onset_of_direct_absorption_at_10_per_μm_eV": 3.6, "direct_absorption_at_589_nm_per_μm": 0, "efficiency_of_an_ideal_solar_cell_0.5_μm_thick_by_direct_absorption_percent": 0.7}, "structure": {"cell": {"a": 8.411, "c": 8.478}, "sites": [["Mg", "1a", 0, 0, 0], ["Mg", "1b", 0, 0, 0.5], ["Mg", "2e", 0, 0.5, 0.5], ["Mg", "2f", 0, 0.5, 0], ["Mg", "4j", 0.2518, 0.2518, 0], ["Mg", "4k", 0.2487, 0.2487, 0.5], ["Mg", "8s", 0.2501, 0, 0.2491], ["Mg", "8t", 0.2493, 0.5, 0.2453], ["Ni", "1c", 0.5, 0.5, 0], ["Ti", "1d", 0.5, 0.5, 0.5], ["O", "2g", 0, 0, 0.2505], ["O", "2h", 0.5, 0.5, 0.2725], ["O", "4i", 0, 0.5, 0.2512], ["O", "4l", 0.2492, 0, 0], ["O", "4m", 0.2497, 0, 0.5], ["O", "4n", 0.2426, 0.5, 0], ["O", "4o", 0.2477, 0.5, 0.5], ["O", "8r", 0.2508, 0.2508, 0.2501]], "relaxed_in": "r²SCAN+U (U = 2.4 eV on Ni and 1.4 eV on Ti)", "starting_structure": "a calculated one from the Materials Project"}, "ground_state": {"method": "r²SCAN+U", "program": "dft", "energy_above_hull_meV_per_atom": 49, "magnetic_order": "ferrimagnetic"}, "notes_on_the_results": {"notes": ["Every transition is moved up by 1.22 eV, which makes the least direct gap 2.21 eV, as in HSE06. That is also its band gap. The calculated cell is nearly 32 copies of a smaller one, whose bands it folds together, so the least direct gap here may be an indirect gap of that smaller cell.", "The transition across r²SCAN+U's least direct gap, at A in this cell's folded zone, is forbidden or nearly so: its Kane energy 2|p|²/m is under 0.01 eV. No transition at that point up to 3.0 eV higher has a mean Kane energy of 1 eV.", "Direct absorption that is under 1 per μm, but can still matter in a thick piece, begins at the least direct gap of 2.21 eV.", "Some polarisation reaches 1 per μm at 3.55 eV, and at 6.49 eV all of them do, a spread of 2.94 eV. By axis, it is first reached at 6.49 eV across c and 3.55 eV along c. In between, the strongest absorption falls back to 0.49 per μm, at 3.78 eV.", "Up to 9 eV, the mean ε₂, smoothed by 0.1 eV, has peaks of 0.41 at 3.6 eV, 0.36 at 4.2 eV and 0.23 at 5.0 eV.", "The mean index rises by 0.0161 from 656 to 486 nm, for an Abbe number of 46.1, which doesn't count, since the crystal absorbs at or near those wavelengths.", "Sunlight (AM1.5G) offers 10.5 mA/cm² above the band gap of 2.21 eV, of which a film 500 nm thick on a mirror, with no reflection at its front, absorbs 0.4. With only the radiative loss of a perfect absorber with that gap, a film's efficiency would be 0.7%. That is as uncertain as the absorption near the edge.", "The shift exceeds the gap that it corrects, so the strength of the absorption near the edge is uncertain. Where that absorption is strong, the index is uncertain too, even at long wavelengths. In a magnet one shift for all transitions is crude, and those within an ion's own shell, which colour many such crystals, are missing.", "The remaining notes are on the crystal's structure and ground state.", "The lowest calculated mixture of competing phases rests on the fitted energy of Ni, with which that metal's compounds are usually off by 0.1 eV for each of its atoms, and seldom by over 0.3. Alloys and other metal-rich compounds of Ni are left out in r²SCAN+U, and one of them might lower the mixture."]}, "run_times": {"this_property": ["HSE06 single point with band energies (64 atoms, 8 k-points, bands at 4 k-points, spin-polarised): 85 s on 32 vCPUs (Intel Xeon).", "r²SCAN+U single point with independent-particle optics (64 atoms, 96 k-points, 48-point k-mesh for the optics, 420 bands, k·p interpolation between the k-points, spin-polarised): 5.9 min on 16 vCPUs (Intel Xeon).", "r²SCAN+U single point with independent-particle optics (64 atoms, 96 k-points, 1 k-point for the optics, 86 empty bands, spin-polarised): 81 s on 16 vCPUs (AMD EPYC).", "Together these used 2.7 vCPU-hours."]}}